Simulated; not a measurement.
{"formula": "MnCoIrAl", "space_group": "F-43m", "property": "relaxed structure and formation energy", "method": {"name": "r²SCAN", "program": "dft", "known_error": "On magnetic metals in our tests, it missed measured formation enthalpies by 0.08 eV per atom and volumes by 2% on average. Its competing phases and elements may have used any of our builds. Put on one zero, their energies agreed within 0.13 meV per atom in nine of ten, but about one magnetic run in fifty ended in another state."}, "notes": ["A learned potential took the relaxation's first steps, and DFT finished it. No distortion of lower symmetry was looked for, except any that an order of spins or orbitals brings, so the crystal may be unstable against one.", "The values with spin–orbit coupling rest on a further run, with no atom moved and the spins started along c. All the others leave it out.", "The hull is built from a list of measured and predicted phases of these elements, in the same method. Most of those were relaxed by a learned potential and then loosely by DFT, which in a few left the potential's cell as it was.", "In our tests the cohesive energies of 22 transition metals missed by 0.4 eV per atom on average, and a compound carries its elements' errors in proportion.", "The states at the Fermi level are averaged over about 0.1 eV.", "Our list of phases has no other structure of this formula, so none was compared.", "r²SCAN puts the magnetic metals Cr, Fe and Co too low in energy beside many of their compounds, so one that has been made can seem unstable, most of all where that element is among its competing phases. In our tests, the formation energies of CoSb, Co₂P, Zr₂Co, HfCo₂, FeGe, FeSi and Cr₃Si lay about 0.1 to 0.2 eV per atom above measured ones, but those of Pt's alloys with Cr or Fe (CrPt₃, FePt, FePt₃ and Fe₃Pt) lay about as far below.", "r²SCAN can give a metal moments that are too large, or that the real one lacks, and can choose the wrong order."], "caution": "Some of these results are doubtful; see the notes after them.", "values": {"formation_energy_eV_per_atom": -0.592, "energy_above_hull_meV_per_atom": 21, "cohesive_energy_eV_per_atom": 5.26, "band_gap_eV": 0.0, "states_at_fermi_level_per_eV_per_atom": 0.3, "unenhanced_sommerfeld_coefficient_mJ_per_K2_per_mol_of_atoms": 0.7, "density_g_per_cm3": 10.63, "volume_Å3_per_atom": 13.01, "magnetic_order": "antiferromagnetic", "kind_of_order_is_decided_in_this_method": true, "net_moment_μB_per_formula_unit": 0.0, "formation_energy_with_spin_orbit_eV_per_atom": -0.584, "band_gap_with_spin_orbit_eV": 0.0, "states_at_fermi_level_with_spin_orbit_per_eV_per_atom": 0.31, "dimensions_of_bonding": 3, "is_polar": false, "nearest_neighbours_Å": {"Co–Al": 2.57, "Mn–Co": 2.57, "Mn–Ir": 2.57}, "neighbours": {"Mn": "4 Co at 2.57 Å, 4 Ir at 2.57 Å and 6 Al at 2.96 Å", "Co": "4 Al at 2.57 Å, 4 Mn at 2.57 Å and 6 Ir at 2.96 Å", "Ir": "4 Mn at 2.57 Å, 4 Al at 2.57 Å and 6 Co at 2.96 Å", "Al": "4 Co at 2.57 Å, 4 Ir at 2.57 Å and 6 Mn at 2.96 Å"}, "lowest_mixture_of_other_formulas": [{"formula": "CoIr5Al6", "space_group": "Cmmm", "share_of_atoms": 0.273, "formation_energy_eV_per_atom": -0.97, "structure_is_from": "Alexandria"}, {"formula": "MnIr6Al5", "space_group": "Cmmm", "share_of_atoms": 0.273, "formation_energy_eV_per_atom": -0.962, "structure_is_from": "Alexandria"}, {"formula": "MnCo2", "space_group": "Cmmm", "share_of_atoms": 0.227, "formation_energy_eV_per_atom": -0.151, "structure_is_from": "our own calculations"}, {"formula": "Mn2Co", "space_group": "I4/mmm", "share_of_atoms": 0.227, "formation_energy_eV_per_atom": -0.227, "structure_is_from": "our own calculations"}], "energy_above_that_mixture_meV_per_atom": 21}, "structure": {"cell": {"a": 5.926}, "sites": [["Mn", "4a", 0, 0, 0], ["Co", "4c", 0.25, 0.25, 0.25], ["Ir", "4d", 0.75, 0.75, 0.75], ["Al", "4b", 0.5, 0.5, 0.5]], "relaxed_in": "r²SCAN", "before_relaxation": {"source": "a calculated one from the Open Quantum Materials Database", "space_group": "F-43m", "cell": {"a": 5.893}, "sites": [["Mn", "4a", 0, 0, 0], ["Co", "4c", 0.25, 0.25, 0.25], ["Ir", "4d", 0.75, 0.75, 0.75], ["Al", "4b", 0.5, 0.5, 0.5]]}}, "notes_on_the_results": {"notes": ["The formation energy is relative to antiferromagnetic δ-Mn (lower in r²SCAN than its usual form), ferromagnetic fcc Co (lower in r²SCAN than its usual form), fcc Ir and fcc Al.", "In its magnetic order, a distortion strains the crystal by up to 0.4% and shifts atoms by up to 0.04 Å, which is averaged out in the structure that is given.", "Its electrons could fill whole bands, but these overlap the next by at least 1.32 eV."]}, "run_times": {"relaxation_and_ground_state": ["The learned potential PET-OMat, first guess at the structure, which DFT may not use (4 atoms): 9 s on 4 vCPUs (AMD EPYC).", "r²SCAN single point, 11 runs (spin-polarised): from 6 s (4 atoms, 9×9×9 k-mesh, light settings) to 34 s (16 atoms, 6×6×6 k-mesh, light settings) on 4 vCPUs (AMD EPYC), summing to 2.9 min.", "r²SCAN relaxation (4 atoms, 9×9×9 k-mesh, spin-polarised, 5 steps): 14 s on 4 vCPUs (AMD EPYC).", "r²SCAN relaxation, 3 runs (spin-polarised): from 9 s (8 atoms, 392 k-points, 5 steps) to 28 s (16 atoms, 256 k-points, 6 steps) on 16 vCPUs (AMD EPYC), summing to 48 s.", "r²SCAN single point with band energies (8 atoms, 864 k-points, bands at 213 k-points, spin-polarised): 21 s on 16 vCPUs (AMD EPYC).", "r²SCAN single point with density of states (8 atoms, 196 k-points, 1,568-point k-mesh for the density of states, spin-polarised): 12 s on 16 vCPUs (AMD EPYC).", "r²SCAN+SOC single point with density of states (8 atoms, 196 k-points, 1,568-point k-mesh for the density of states): 45 s on 16 vCPUs (AMD EPYC).", "Together these used 47 vCPU-minutes."]}}